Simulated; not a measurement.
{"material": "amorphous Zr₆₉Si₂₅Hf₆ oxide", "family": "amorphous high-κ oxides", "design": {"base": "Zr", "second": "Si", "second_percent": 25, "third": "Hf", "third_percent": 6, "fourth": null, "fourth_percent": 0, "nitrogen": 0}, "nominal_atomic_percent": {"Hf": 2.0, "O": 66.67, "Si": 8.33, "Zr": 23.0}, "method": "The learned potential PET-MAD-S 1.6 cooled 6 melts of about 100 atoms (starting temperature 3900 to 4400 K) at 86 to 96 K/ps, with its pressure corrected to DFT's, to 45% of their starting temperature, and then to 300 K in a few ps. r²SCAN+rVV10 then relaxed each glass's atoms and volume at 0 K. Springs kept the hot anions from pairing. So fast a quench leaves more disorder than a real glass has, and the composition may really crystallise or unmix. VASP then calculated the cells in r²SCAN+rVV10 at one k-point, without spin. A cell counts as relaxed if no force is over 0.15 eV/Å. A learned potential proposes how the ions follow a strain or a field, and directions in which it slides are pinned. That can leave one cell's modulus a fifth too high. The moduli are Voigt's averages, an upper bound. Neighbours are counted within 1.32 times the cation's usual distance to its three nearest anions, and their means are over the cations. The mean bond length averages each kind of bond's median. The formation energy is from the elements' crystals and molecules, whose runs had their own cutoff and k-meshes, with no correction. The electrons' responses are plain r²SCAN's. The spectrum is of independent electrons on a finer mesh, with the empty bands raised by HSE06's shift. Tauc's line is fitted where α is 30,000 to 200,000 per cm, and no gap is given where it ends well below the cells' lowest transitions. The index is at 633 nm, from ε∞ in a finite field, with that spectrum's dispersion.", "check_against_measurements": {"summary": "Against measurements on dense films and bulk glasses of oxides and oxynitrides, this method's mean error, and its root-mean-square error in a change, were: density 1% low and 5% (45 cases); Young's modulus 18% low and 21% (29 cases); index 1% high and 3% (34 cases); dielectric constant κ 3% low and 37% (76 cases); Tauc gap 13% low and 23% (31 cases, and 1 with no value). Over amorphous materials of all sorts, they were 1% high and 2% for 50 bond lengths, and 1% high and 13% for 53 coordination numbers. No formation energy or thermal conductivity was compared.", "properties": {"density": {"bar": "met", "least_change_taken_as_resolved": "12%"}, "Young's modulus": {"bar": "missed, with an error in a change of 21% (23% among films), against a bar of 11% and 64% for predicting no change", "least_change_taken_as_resolved": "26%"}, "refractive index": {"bar": "missed, with an error in a change of 4.1% among films, against a bar of 3.5% and 19% for predicting no change", "least_change_taken_as_resolved": "7%"}, "dielectric constant κ": {"bar": "missed, with an error in a change of 37% (45% among films), against a bar of 15% and 90% for predicting no change", "least_change_taken_as_resolved": "57%"}, "Tauc gap": {"bar": "missed, with an error in a change of 23%, against a bar of 9% and 39% for predicting no change", "least_change_taken_as_resolved": "26%"}, "mean bond length": {"bar": "missed, with an error in a change of 2.7% among films, against a bar of 2% and 22% for predicting no change", "least_change_taken_as_resolved": "4%"}, "mean coordination number": {"bar": "missed, with an error in a change of 13% (15% among films), against a bar of 10% and 69% for predicting no change", "least_change_taken_as_resolved": "17%"}}}, "known_limit": "In the comparison with measurements, five of nine films with much La or Zr had a calculated κ of 1.6 to 1.8 times the measured one, though two of LaLuO₃ had a third too little. So a rise in κ that comes from adding either may not be real.", "density_g_per_cm3": {"mean": 5.057, "standard_error": 0.056, "cells": 6}, "youngs_modulus_gpa": {"mean": 122.597, "standard_error": 6.681, "cells": 6}, "refractive_index": {"mean": 2.044, "standard_error": 0.016, "cells": 4}, "static_dielectric_constant": {"mean": 17.726, "standard_error": 0.739, "cells": 4}, "tauc_gap_ev": {"mean": 5.262, "standard_error": 0.061, "cells": 4}, "mean_coordination": {"mean": 5.875, "standard_error": 0.063, "cells": 6}, "mean_bond_length_angstrom": {"mean": 2.047, "standard_error": 0.009, "cells": 6}, "formation_energy_ev_per_atom": {"mean": -3.473, "standard_error": 0.005, "cells": 6}, "reuss_lower_bound_on_youngs_modulus_gpa": 112.36, "neighbours": {"Hf": {"O": {"number": 6.583, "median_distance_angstrom": 2.112}}, "O": {"Hf": {"number": 0.198, "median_distance_angstrom": 2.112}, "Si": {"number": 0.51, "median_distance_angstrom": 1.631}, "Zr": {"number": 2.23, "median_distance_angstrom": 2.137}}, "Si": {"O": {"number": 4.08, "median_distance_angstrom": 1.631}}, "Zr": {"O": {"number": 6.464, "median_distance_angstrom": 2.137}}}, "spectrum": {"note": "Near and below the gap it includes the defect states that so fast a quench leaves.", "photon_energy_ev": [4.3, 4.8, 5.3, 5.8, 6.3, 6.8, 7.3, 7.8, 8.3], "epsilon_2": [0.0, 0.0, 0.048, 0.5, 1.681, 3.179, 4.257, 4.631, 4.767]}, "notes_on_the_results": {"remarks": ["HSE06's highest filled and lowest empty levels at Γ, which may be a defect's, lie 5.30, 5.38, 4.92, 5.23 eV apart in the cells. It puts the six levels on each side of the gap 1.15 eV further apart, on average, than r²SCAN does.", "Tauc's line is fitted to the cells' mean r²SCAN spectrum of independent electrons, raised by that much, where α is 30,000 to 200,000 cm⁻¹. α first reaches 10,000 cm⁻¹ at 5.45 eV and 100,000 cm⁻¹ at 6.00 eV.", "The cells' own indices are 2.051, 1.999, 2.073, 2.053, and those cells' mean density is 5.068 g/cm³."]}, "run_times": ["melt and quench on the learned potential PET-MAD-S 1.6 (with VASP's single points, to correct its pressure), 6 runs (99 to 102 atoms): 4,803 to 5,367 s each on 4 vCPUs (AMD EPYC, Intel Xeon).", "r²SCAN+rVV10 relaxation in VASP, 6 runs (99 to 102 atoms): 331 to 693 s each on 16 vCPUs (AMD EPYC).", "r²SCAN response to a field in VASP, 4 runs (99 to 102 atoms): 936 to 2,541 s each on 16 vCPUs (AMD EPYC, Intel Xeon).", "r²SCAN+rVV10 force constants in VASP, 4 runs (99 to 102 atoms): 441 to 596 s each on 16 vCPUs (AMD EPYC, Intel Xeon).", "r²SCAN+rVV10 elastic constants in VASP, 6 runs (99 to 102 atoms): 632 to 1,101 s each on 16 vCPUs (AMD EPYC, Intel Xeon).", "HSE06 levels in VASP, 4 runs (99 to 102 atoms): 197 to 303 s each on 16 vCPUs (AMD EPYC).", "r²SCAN optical spectrum in VASP, 4 runs (99 to 102 atoms): 509 to 1,527 s each on 16 vCPUs (AMD EPYC)."]}